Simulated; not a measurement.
{"formula": "GdSeI", "space_group": "Pmmn", "property": "Mössbauer parameters", "of": {"nucleus": "155Gd"}, "method": {"name": "r²SCAN+rVV10", "program": "dft", "known_error": "In our tests its isomer shifts missed 17 measured ones by 0.02 mm/s on average, of a range of 0.7."}, "notes": ["The parameters are for atoms at rest. Velocities are for the γ ray of 86.5 keV. The coupling is eQVzz, for the ground level's tabulated quadrupole moment Q of +1270 mb (Stone, IAEA, INDC(NDS)-0833, 2021).", "The isomer shift is against a source in SmPd₃, from the density at the nucleus by a straight line that is fitted to the measured shifts of 17 sites. Thirteen of those sites are in closely related silicides, and none is in an oxide. In our tests on three metals, Vzz was 0.4 to 1.6 times the measured one.", "Spin–orbit coupling is left out, which can move the gradients at and beside Gd and I. In our tests it moved some heavy elements' by next to nothing, and Bi's in Bi₂Se₃ by over half.", "The gradients are those of the magnetic state, whose order, uneven filling of the orbitals or slight distortion can give a site a gradient or an asymmetry that the structure's symmetry forbids.", "The remaining notes are on the crystal's structure and ground state.", "The gap in r²SCAN+rVV10 is typically 20 to 30% too narrow, by our tests.", "With spin–orbit coupling a gap in r²SCAN+rVV10 is usually too narrow, so it needn't be nearer the real one than the gap without.", "r²SCAN+rVV10 can choose the wrong magnetic order, or give one to a crystal that really has none."], "structure": {"origin_choice": 2, "cell": {"a": 4.282, "b": 5.677, "c": 8.869}, "sites": [["Gd", "2a", 0.25, 0.25, 0.1294], ["Se", "2b", 0.25, 0.75, 0.0891], ["I", "2b", 0.25, 0.75, 0.6245]], "relaxed_in": "r²SCAN+rVV10", "starting_structure": "a calculated one, made by putting other elements into a structure from the Materials Project or the Crystallography Open Database and relaxing it with the learned potential PET-OMat"}, "values": {"sites": {"Gd": {"isomer_shift_mm_per_s": 0.53, "quadrupole_coupling_mm_per_s": -0.78, "Vzz_1e21_V_per_m2": -1.77, "asymmetry": 0.08, "Vzz_axis": "along a"}}}, "ground_state": {"method": "r²SCAN+rVV10", "program": "dft", "energy_above_hull_meV_per_atom": 7, "magnetic_order": "antiferromagnetic"}, "notes_on_the_results": {"notes": ["No hyperfine field is given, since in our tests at Eu and Gd its contact part was 3 to 8 times the whole measured field."]}, "run_times": {"this_property": ["r²SCAN+rVV10 single point with electric field gradients (12 atoms, 108 k-points, spin-polarised): 51 s on 16 vCPUs (Intel Xeon)."]}}